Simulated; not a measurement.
{"material": "amorphous Nb₅₁Ta₁₇Ti₁₂Te₂₀ oxide", "nominal_atomic_percent": {"Nb": 15.27, "O": 70.06, "Ta": 5.09, "Te": 5.99, "Ti": 3.59}, "how_its_cells_were_made": "The learned potential PET-MAD-S 1.6 cooled 6 melts of about 98 atoms (starting temperature 3100 to 3900 K) at 68 to 86 K/ps, with its pressure corrected to DFT's, to 45% of their starting temperature, and then to 300 K in a few ps. VASP, in r²SCAN+rVV10 without spin, then relaxed each glass's atoms and volume at 0 K. Springs kept the hot anions from pairing. So fast a quench leaves more disorder than a real glass has, and the composition may really crystallise or unmix.", "cell": "Number 4 of 6. One cell's values scatter about the glass's.", "atoms_in_the_cell": {"Nb": 15, "O": 68, "Ta": 5, "Te": 6, "Ti": 3}, "structure": {"method": "A learned potential's quench, last relaxed in r²SCAN+rVV10 by our DFT code.", "cubic_cell_side_angstrom": 11.129, "positions_angstrom": {"Nb": [[2.96, 3.11, 6.24], [6.02, 5.89, 3.21], [7.32, 0.53, 7.25], [0.25, 4.0, 2.24], [5.79, 7.77, 10.88], [8.04, 8.62, 2.8], [5.29, 8.39, 7.3], [10.89, 0.34, 3.05], [3.52, 5.36, 1.68], [5.44, 4.68, 6.65], [8.86, 4.14, 8.01], [5.34, 0.25, 9.95], [10.47, 2.72, 10.44], [2.72, 10.9, 8.04], [3.25, 11.05, 2.43]], "O": [[10.74, 10.53, 4.79], [2.86, 1.3, 6.96], [8.69, 3.95, 9.95], [5.15, 4.31, 2.34], [3.9, 7.62, 9.92], [3.83, 4.18, 0.07], [4.13, 9.43, 2.67], [3.43, 0.58, 9.56], [8.98, 7.93, 4.07], [5.04, 6.71, 1.1], [6.23, 7.82, 3.54], [7.25, 0.84, 5.4], [9.03, 10.48, 2.81], [0.41, 2.03, 2.42], [6.91, 6.2, 10.39], [8.7, 10.34, 7.27], [9.18, 1.37, 10.76], [6.23, 9.34, 6.06], [0.48, 7.32, 8.95], [5.07, 6.53, 6.99], [9.4, 1.58, 3.75], [2.43, 10.85, 0.81], [11.04, 10.61, 1.38], [2.39, 6.49, 0.69], [6.21, 8.39, 8.87], [1.04, 3.69, 11.06], [9.46, 8.15, 1.42], [4.51, 0.09, 4.48], [10.79, 4.2, 3.91], [7.02, 8.52, 0.87], [2.15, 4.34, 2.42], [6.8, 10.16, 3.47], [1.4, 6.85, 4.12], [10.65, 8.45, 6.68], [5.49, 1.77, 10.96], [10.16, 10.09, 10.0], [4.3, 1.55, 2.28], [7.6, 6.0, 2.25], [0.83, 8.36, 0.35], [6.95, 4.47, 7.63], [5.14, 9.87, 10.91], [3.71, 9.44, 7.55], [0.64, 1.15, 10.28], [5.1, 2.88, 5.77], [10.62, 3.24, 8.69], [3.4, 4.95, 5.56], [4.0, 6.32, 3.36], [9.93, 3.63, 1.0], [7.35, 10.98, 9.61], [0.93, 10.58, 7.64], [7.15, 3.81, 0.82], [6.42, 2.32, 3.45], [2.2, 5.54, 9.34], [7.28, 1.1, 1.6], [1.13, 3.54, 6.5], [11.03, 5.94, 1.67], [5.54, 0.32, 7.98], [9.36, 5.84, 8.01], [1.98, 9.47, 9.65], [10.4, 1.22, 6.73], [1.68, 11.03, 3.41], [2.08, 7.17, 6.79], [4.03, 8.31, 5.2], [4.05, 3.88, 7.76], [2.97, 2.45, 4.49], [9.52, 3.71, 6.21], [6.27, 5.18, 4.9], [7.95, 2.05, 7.89]], "Ta": [[0.82, 10.49, 10.79], [2.09, 7.41, 10.14], [10.47, 10.39, 6.61], [2.89, 6.74, 5.07], [7.71, 0.77, 3.48]], "Te": [[0.06, 7.75, 2.06], [10.84, 2.63, 5.48], [8.23, 5.27, 0.3], [0.21, 6.78, 7.18], [2.57, 3.79, 9.87], [8.64, 10.71, 10.97]], "Ti": [[5.2, 9.38, 4.23], [4.74, 1.86, 4.23], [6.06, 2.53, 1.47]]}}, "density": {"method": "The volume that VASP's r²SCAN+rVV10 gave after the learned potential's quench.", "known_error": "It was 4% from the measured density (root mean square) in 45 oxide glasses and dense films.", "g_per_cm3": 5.17}, "thermal_conductivity": {"method": "Calculated by the harmonic theory of Allen and Feldman, in r²SCAN+rVV10 without spin, by our plane-wave PAW DFT code. That relaxed the cell's atoms again at its volume, to 0.003 eV/Å, and found its force constants by perturbation theory, at 500 eV and Γ. They were interpolated to 4×4×4 wavevectors, with the long-ranged forces of the Born charges. A mode's diffusivity sums its couplings to the others by the heat flux, and we gave that sum's delta function a Gaussian's standard deviation of 1.1 meV, which is four spacings of the lower half of the modes. The modes have Bose–Einstein statistics, and the structure is frozen at every temperature. Anharmonicity, the long free paths of sound waves, any electrons' heat and a film's interfaces are left out.", "known_error": "It usually reads low, and it failed its check on films. For about 55 bulk oxide glasses at room temperature, it gave a median 0.8 of the measured value, and 0.65 to 1.1 for eight in ten. About a quarter of those were measured as diffusivities, which we multiplied by our own heat capacities. For 19 oxide and nitride films the median was 0.8 too, but that range was 0.5 to 1.6, and it predicted the changes between one laboratory's films no better than assuming none. In–Zn and In–Ga–Zn oxides read 0.45 to 0.75, and no oxide of Hf or Zr could be checked. Other temperatures are nearly unchecked, and the cold values can be much lower still, as Si₃N₄'s was at 100 K.", "at_300_k_w_per_m_k": 0.721, "along_x_y_and_z_at_300_k_w_per_m_k": [0.708, 0.773, 0.681], "by_temperature_w_per_m_k": {"100 K": 0.374, "150 K": 0.508, "200 K": 0.602, "250 K": 0.67, "300 K": 0.721, "400 K": 0.787, "500 K": 0.826, "600 K": 0.85}}, "dielectric_response": {"method": "Perturbation theory in r²SCAN+rVV10 by our DFT code, on a shifted 2×2×2 mesh, with the ions' part from the harmonic modes at Γ. One soft mode can dominate that part in a cell.", "known_error": "These weren't themselves checked against measurements. In 356 oxide cells both constants were a median 2% above those of a method in VASP, whose static constant erred by about 25% against measured oxides. That one was 1.6 to 1.8 times too high for five of nine films with much La or Zr, and only 0.4 to 0.6 of the four highest measured constants, those of Nb₂O₅, SrTa₂O₆, LaLuO₃ and a bismuth borate.", "electronic_dielectric_constant": 4.66, "static_dielectric_constant": 24.2, "mean_born_charges_e": {"Nb": 6.21, "O": -2.5, "Ta": 6.36, "Te": 4.73, "Ti": 5.49}}, "run_times": ["r²SCAN+rVV10 relaxation, perturbation theory with a field and Allen–Feldman sums in our DFT code (97 atoms): 547 s on 16 vCPUs (AMD EPYC)."]}